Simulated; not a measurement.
{"formula": "V2Se3", "space_group": "P1", "property": "refractive index and optical absorption", "method": {"name": "r²SCAN by independent particles, moved to HSE06's gap, without excitons, local fields, phonons or spin–orbit coupling", "program": "dft", "known_error": "We have no test on magnets, and in our tests on 54 other crystals with direct gaps over 1.2 eV, it missed the refractive index measured below the gap by 3% on average."}, "notes": ["HSE06 can open a false gap in a magnetic chalcogenide, pnictide or intermetallic compound of V, Cr, Fe, Co or Ni that is really a metal, or make a real gap far too wide: in one of our tests three times the measured one.", "The onsets share the error of HSE06's gap. In our tests on 44 magnetic insulators of 3d metals, HSE06 missed the measured gap, mostly an edge of absorption, by 0.7 eV on average, and was usually too wide.", "Coordinates of k are in the reciprocal axes of the conventional cell.", "The remaining notes are on the crystal's structure and ground state.", "r²SCAN can choose the wrong magnetic order, or give one to a crystal that really has none."], "caution": "Some of these results are doubtful; see the notes after them.", "structure": {"cell": {"a": 6.265, "b": 6.244, "c": 6.585, "alpha": 99.57, "beta": 102.77, "gamma": 118.08}, "sites": [["V", "1a", 0, 0, 0], ["V", "1a", 0.1214, 0.8119, 0.5112], ["V", "1a", 0.2785, 0.6845, -0.0305], ["V", "1a", 0.5907, 0.2933, 0.0326], ["Se", "1a", 0.0554, 0.4278, 0.2136], ["Se", "1a", 0.2114, 0.2447, 0.7599], ["Se", "1a", 0.392, 0.0734, 0.2671], ["Se", "1a", 0.5509, 0.9291, 0.7657], ["Se", "1a", 0.7265, 0.7437, 0.2139], ["Se", "1a", 0.864, 0.5864, 0.7277]], "relaxed_in": "r²SCAN", "starting_structure": "a calculated one from the Alexandria database"}, "values": {"refractive_index_at_long_wavelengths": 3.73, "electronic_permittivity": 13.9, "refractive_index_at_589_nm": 3.02, "refractive_index_at_589_nm_by_polarisation": {"at 13° from b": 2.81, "at 10° from c": 2.9, "at 41° from a": 3.37}, "birefringence_at_long_wavelengths": 0.248, "birefringence_at_589_nm": 0.558, "abbe_number": null, "onset_of_direct_absorption_at_1_per_μm_eV": 1.1, "onset_above_band_gap_eV": 0.07, "onset_of_direct_absorption_at_10_per_μm_eV": 1.26, "direct_absorption_at_589_nm_per_μm": 34, "efficiency_of_an_ideal_solar_cell_0.5_μm_thick_by_direct_absorption_percent": 29.9}, "ground_state": {"method": "r²SCAN", "program": "dft", "energy_above_hull_meV_per_atom": 78, "magnetic_order": "ferromagnetic"}, "notes_on_the_results": {"notes": ["Every transition is moved up by 0.73 eV, which makes the least direct gap 1.09 eV, as in HSE06. The band gap in HSE06 is 1.03 eV, and without phonons nothing is absorbed between the two.", "The transition across r²SCAN's least direct gap, at a point near k = (0.15, 0.18, 0.31), is weak: its Kane energy 2|p|²/m is 0.14 eV, as a mean over polarisations. The first transition at that point whose mean Kane energy is 1 eV or more lies 2.13 eV higher.", "Some polarisation reaches 1 per μm at 1.09 eV, and at 1.18 eV all of them do, a spread of 0.09 eV. The first polarisation lies at 35° from c and the last at 42° from b, 87° apart.", "Up to 8 eV, the mean ε₂, smoothed by 0.1 eV, has peaks of 15 at 1.5 eV and 11 at 4.0 eV.", "Light of 589 nm lies above the direct gap, so the index there is the real part of a complex one, which we haven't tested and which can change fast with the wavelength. The mean index doesn't rise from 656 nm to 486, where it is 3.46 and 2.80, so it has no Abbe number.", "Sunlight (AM1.5G) offers 46.5 mA/cm² above the band gap of 1.03 eV, of which a film 500 nm thick on a mirror, with no reflection at its front, absorbs 43.9 by direct transitions. With only the radiative loss of a perfect absorber with that gap, a film's efficiency would be 29.9%. That is as uncertain as the absorption near the edge.", "The shift exceeds the gap that it corrects, so the strength of the absorption near the edge is uncertain. Where that absorption is strong, the index is uncertain too, even at long wavelengths. In a magnet one shift for all transitions is crude, and those within an ion's own shell, which colour many such crystals, are missing.", "The remaining notes are on the crystal's structure and ground state.", "The crystal's relaxation moved far from the starting structure.", "Another structure of this formula, one built by analogy in space group P-1, lies 74 meV per atom below the crystal.", "Without a U, the gap in r²SCAN of a compound with moments on an open d shell can be several times too narrow."]}, "run_times": {"this_property": ["HSE06 single point with band energies (10 atoms, 48 k-points, bands at 8 k-points, spin-polarised): 1.9 min on 16 vCPUs (AMD EPYC).", "r²SCAN single point with independent-particle optics (10 atoms, 210 k-points, 139 bands, k·p interpolation between the k-points, spin-polarised): 1.9 min on 16 vCPUs (AMD EPYC).", "r²SCAN single point with independent-particle optics (10 atoms, 210 k-points, 1 k-point for the optics, 33 empty bands, spin-polarised): 97 s on 16 vCPUs (AMD EPYC).", "Together these used 87 vCPU-minutes."]}}